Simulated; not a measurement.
{"formula": "CoInTiTe3", "space_group": "P2_1/m", "property": "altermagnetism and spin splitting", "method": {"name": "r²SCAN+rVV10", "program": "dft", "known_error": "Its classing of a given order agreed with a second analysis for all 137 antiferromagnets in our tests, so it is as sure as the calculated order and structure."}, "notes": ["These values belong to the calculated collinear order, which may well not be the real one, and another order would have others.", "In the calculated order, spins are opposed in half of the Co–Co pairs at 2.81 Å and in all at 3.87 Å. The real crystal's pattern can be another.", "The values leave out spin–orbit coupling.", "The remaining notes are on the crystal's structure and ground state.", "A non-collinear magnetic order, of which none was calculated, may be lower.", "r²SCAN's large moments can open a gap in a chalcogenide or pnictide of Fe, Co or Ni that is really a metal, as FeSe is, though a real gap may also be over twice as wide.", "r²SCAN+rVV10 can choose the wrong magnetic order, or give one to a crystal that really has none.", "r²SCAN puts the magnetic metals Cr, Fe and Co too low in energy beside many of their compounds, so this crystal's energy above the hull may be too high."], "caution": "The crystal's structure or ground state is in some doubt; see the notes after the results.", "values": {"is_altermagnet": false, "largest_spin_moment_within_a_sphere_μB": 1.8}, "structure": {"cell": {"a": 8.399, "b": 3.873, "c": 10.568, "beta": 114.22}, "sites": [["Co", "2e", 0.0244, 0.25, 0.1028], ["In", "2e", 0.4845, 0.25, 0.7814], ["Ti", "2e", 0.9637, 0.25, 0.6809], ["Te", "2e", 0.2002, 0.25, 0.9466], ["Te", "2e", 0.2804, 0.25, 0.3437], ["Te", "2e", 0.8305, 0.25, 0.3822]], "relaxed_in": "r²SCAN+rVV10", "starting_structure": "a calculated one from the Alexandria database"}, "ground_state": {"method": "r²SCAN+rVV10", "program": "dft", "energy_above_hull_meV_per_atom": 122, "magnetic_order": "antiferromagnetic"}, "notes_on_the_results": {"notes": ["It isn't an altermagnet, since a translation takes one spin's atoms to the other's, which makes the two spins' bands the same at every k-point. None of the orders that were searched is one.", "The remaining notes are on the crystal's structure and ground state.", "In its magnetic order, a distortion strains the crystal by up to 0.2% and shifts atoms by up to 0.01 Å, which is averaged out in the structure that is given.", "The ground state's band edges weren't searched for again with spin–orbit coupling, so its gap with that may be too wide."]}}